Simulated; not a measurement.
{"formula": "BaMoO4", "space_group": "C2/m", "property": "relaxed structure and formation energy", "method": {"name": "r²SCAN", "program": "dft", "known_error": "On oxides and halides in our tests, it missed measured formation enthalpies by 0.07 eV per atom and volumes by 1% on average. Its competing phases and elements may have used any of our builds. Put on one zero, their energies agreed within 0.13 meV per atom in nine of ten, but about one magnetic run in fifty ended in another state."}, "notes": ["The hull is built from a list of measured and predicted phases of these elements, in the same method. Most of those were relaxed by a learned potential and then loosely by DFT, which in a few left the potential's cell as it was.", "In our tests the cohesive energies of 22 transition metals missed by 0.4 eV per atom on average, and a compound carries its elements' errors in proportion.", "A label such as Ba1 counts that element's sites, in the structure's order.", "The formation energy is relative to bcc Ba, bcc Mo and O₂ molecules.", "In a wide-gap oxide of Ti, V, Nb, Ta, Mo or W, the gap in r²SCAN is typically 0 to 15% below the measured edge of absorption, by our tests."], "caution": "Some of these results are doubtful; see the notes after them.", "values": {"formation_energy_eV_per_atom": -2.696, "energy_above_hull_meV_per_atom": 65, "cohesive_energy_eV_per_atom": 5.87, "band_gap_eV": 4.29, "gap_is_direct": true, "least_direct_gap_eV": 4.29, "density_g_per_cm3": 4.39, "volume_Å3_per_atom": 18.75, "magnetic_order": "none", "dimensions_of_bonding": 3, "is_polar": false, "nearest_neighbours_Å": {"Mo–O": 1.76, "Ba–O": 2.64}, "neighbours": {"Ba1": "10 O (8 at 2.77 to 2.98 and 2 at 3.54 Å)", "Ba2": "8 O at 2.64 to 2.89 Å", "Mo1 and Mo2": "4 O at 1.76 to 1.77 Å [MoO₄ tetrahedron, angles 102 to 115°]", "O1, O2, O3 and O4": "1 Mo at 1.76 to 1.77 Å and 2 Ba at 2.64 to 2.98 Å", "O5": "1 Mo at 1.77 Å and 3 Ba (1 at 2.77, 1 at 2.89 and 1 at 3.54 Å)"}, "shortest_distances_of_other_pairs_Å": {"Ba–Mo": 3.51}, "lowest_mixture_of_other_formulas": [{"formula": "Ba3Mo2O9", "space_group": "R-3c", "share_of_atoms": 0.667, "formation_energy_eV_per_atom": -2.788, "structure_is_by_analogy": true}, {"formula": "BaMo3O10", "space_group": "P2_1/c", "share_of_atoms": 0.333, "formation_energy_eV_per_atom": -2.359, "structure_is_from": "the Materials Project"}], "energy_above_that_mixture_meV_per_atom": -51}, "measured": ["Measured on BaMoO4 (I41/a): band gap 4.43 eV (Urbach fit of absorption edge).", "Measured on BaMoO4 (scheelite, I41/a): density 4.975 g/cm³.", "Measured on BaMoO4 (I41/a): density 4.975 g/cm³ (298 K).", "Measured on BaMoO4 (scheelite, tetragonal, I41/a): formation enthalpy -1550 kJ/mol (powder, 298.15 K, solution calorimetry).", "Measured on BaMoO4 (I41/a): formation enthalpy -373.8 kcal/mol (298 K).", "Measured on BaMoO4 (scheelite, tetragonal, I41/a): formation enthalpy -1548 kJ/mol (powder, 298.15 K, solution calorimetry).", "Measured on BaMoO4 (scheelite, I41/a): optical gap 4.5 eV (powder, ball-milled 5 h at 500 rpm, crystallite size 24 nm, UV-Vis absorption).", "Measured on BaMoO4 (I41/a): optical gap 4.43 eV (at an unstated temperature, by optical absorption, on a single crystal).", "Measured on BaMoO4 (scheelite, I41/a): optical gap 4.47 eV (powder, ball-milled 30 min at 850 rpm, crystallite size 27 nm, UV-Vis absorption).", "Measured on BaMoO4 (I41/a): volume 16.67 Å³/atom (298 K, diffraction)."], "structure": {"cell": {"a": 10.31, "b": 11.833, "c": 7.429, "beta": 83.18}, "sites": [["Ba", "4g", 0, 0.1971, 0], ["Ba", "4i", 0.3182, 0, 0.3434], ["Mo", "4h", 0, 0.207, 0.5], ["Mo", "4i", 0.2991, 0, 0.8743], ["O", "4i", 0.1309, 0, -0.1541], ["O", "4i", 0.4007, 0, 0.6667], ["O", "8j", 0.1023, 0.1259, 0.3418], ["O", "8j", 0.0912, 0.2875, 0.6417], ["O", "8j", 0.1686, 0.3797, -0.0029]], "relaxed_in": "r²SCAN", "before_relaxation": {"source": "a guess, made by putting other elements into another crystal's structure, and relaxing or resizing it with learned potentials", "space_group": "C2/m", "cell": {"a": 11.882, "b": 11.041, "c": 7.99, "beta": 102.55}, "sites": [["Ba", "4g", 0, 0.2065, 0], ["Ba", "4i", 0.2308, 0, 0.3851], ["Mo", "4h", 0, 0.2383, 0.5], ["Mo", "4i", 0.2568, 0, 0.9067], ["O", "4i", 0.1451, 0, 0.0289], ["O", "4i", 0.195, 0, 0.6864], ["O", "8j", 0.0499, 0.1523, 0.3411], ["O", "8j", 0.1129, 0.3295, 0.6099], ["O", "8j", 0.1575, 0.3706, 0.0435]]}}, "notes_on_the_results": {"notes": ["DFT reaches this structure both by itself and after a learned potential has taken the relaxation's first steps. No distortion of lower symmetry was looked for, except any that an order of spins or orbitals brings, so the crystal may be unstable against one.", "The crystal's relaxation moved far from the starting structure.", "Through its 10 O, Ba1 shares edges with 7 Ba and 4 Mo, and corners with 2 Mo. Through its 8 O, Ba2 shares edges with 5 Ba and 1 Mo, and corners with 6 Mo. Through its 4 O, Mo1 shares edges with 2 Ba, and corners with 4 Ba. Through its 4 O, Mo2 shares edges with 3 Ba, and corners with 4 Ba.", "The crystal lies 65 meV per atom above another structure of this formula, a measured one (COD 2300459) in space group I4_1/a. That structure has a formation energy of −2.761 eV per atom and 16.8 Å³ per atom, and is listed with 12 atoms in its primitive cell. On its own mesh of k-points, that structure's gap is 4.5 eV in r²SCAN.", "No moments survive from a start with parallel spins.", "The band gap is direct, at Γ. The valence bands are as high at the zone-boundary point k = (0, 0, 0.5), to within 0.01 eV. Here k is in the reciprocal axes of the conventional cell."]}, "run_times": {"relaxation_and_ground_state": ["The learned potential PET-MAD, first guess at the structure, which DFT may not use (24 atoms): 20 s on 4 vCPUs (AMD EPYC).", "r²SCAN single point, 3 runs (24 atoms): from 9 s (24 k-points, spin-polarised) to 10 s (96 k-points) on 16 vCPUs (AMD EPYC), summing to 28 s.", "r²SCAN relaxation, 3 runs (24 atoms): from 10 s (18 k-points, 2 steps) to 15 s (12 k-points, 13 steps) on 16 vCPUs (AMD EPYC), summing to 36 s.", "r²SCAN single point with band energies, 2 runs (24 atoms, 24 k-points): 6 s (bands at 20 k-points) and 13 s (bands at 68 k-points) on 16 vCPUs (AMD EPYC).", "Together these used 23 vCPU-minutes."]}}